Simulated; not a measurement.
{"formula": "Ir4Ge5", "space_group": "P-4c2", "property": "Mössbauer parameters", "of": {"nucleus": "193Ir"}, "method": {"name": "r²SCAN", "program": "dft", "known_error": "These runs use's own PAW data, which differ from the ground state's."}, "notes": ["Spin–orbit coupling is left out, which can move the gradients at and beside Ir. In our tests it moved some heavy elements' by next to nothing, and Bi's in Bi₂Se₃ by over half.", "Where the asymmetry is near 1, the signs and Vzz's axis say little.", "The remaining notes are on the crystal's structure and ground state.", "The ground state's band edges weren't searched for again with spin–orbit coupling, so its gap with that may be too wide. The ground state's two gaps alone don't show whether spin–orbit coupling has inverted the bands.", "In an intermetallic compound, boride, carbide or silicide of a transition metal, the gap in r²SCAN can be too wide as well as too narrow."], "caution": "The crystal's structure or ground state is in some doubt; see the notes after the results.", "values": {"sites": {"Ir1": {"isomer_shift_mm_per_s": -0.44, "quadrupole_splitting_mm_per_s": -1.83, "Vzz_1e21_V_per_m2": -11.1, "asymmetry": 0.63, "Vzz_axis": "along c"}, "Ir2": {"isomer_shift_mm_per_s": -1.1, "quadrupole_splitting_mm_per_s": -0.02, "Vzz_1e21_V_per_m2": -0.136, "asymmetry": 0, "Vzz_axis": "along c"}, "Ir3": {"isomer_shift_mm_per_s": -0.72, "quadrupole_splitting_mm_per_s": -2.1, "Vzz_1e21_V_per_m2": -13.0, "asymmetry": 0.56, "Vzz_axis": "along c"}, "Ir4": {"isomer_shift_mm_per_s": -0.53, "quadrupole_splitting_mm_per_s": -2.46, "Vzz_1e21_V_per_m2": -15.5, "asymmetry": 0.43, "Vzz_axis": "along c"}, "Ir5": {"isomer_shift_mm_per_s": -0.88, "quadrupole_splitting_mm_per_s": 0.95, "Vzz_1e21_V_per_m2": 5.46, "asymmetry": 0.92, "Vzz_axis": "at right angles to c"}}, "mean_isomer_shift_mm_per_s": -0.72}, "structure": {"cell": {"a": 5.643, "c": 18.365}, "sites": [["Ir", "2a", 0, 0, 0.25], ["Ir", "2c", 0, 0, 0], ["Ir", "4h", 0.5, 0.5, 0.1361], ["Ir", "4i", 0, 0.5, 0.0557], ["Ir", "4i", 0, 0.5, 0.3237], ["Ge", "4e", 0.3222, 0.3222, 0.25], ["Ge", "8j", 0.1465, 0.2252, 0.6448], ["Ge", "8j", 0.1961, 0.341, 0.4445]], "relaxed_in": "r²SCAN", "starting_structure": "a calculated one from the Materials Project"}, "ground_state": {"method": "r²SCAN", "program": "dft", "energy_above_hull_meV_per_atom": 0, "magnetic_order": "none"}, "notes_on_the_results": {"notes": ["The parameters are for atoms at rest. Velocities are for the γ ray of 73 keV. The splitting has the sign of eQVzz, for the ground level's tabulated quadrupole moment Q of +751 mb (Stone, IAEA, INDC(NDS)-0833, 2021). A site's number counts its element's sites in the structure's order.", "By Löwdin's projections in the DFT code, Ir1's d orbitals hold 8.05 electrons, and dxy + dx²−y² − (dxz + dyz)/2 − dz² is +0.06, with z along the axis of Vzz; Ir3's d orbitals hold 8.09 electrons, and dxy + dx²−y² − (dxz + dyz)/2 − dz² is −0.07, with z along the axis of Vzz; Ir4's d orbitals hold 8.06 electrons, and dxy + dx²−y² − (dxz + dyz)/2 − dz² is −0.02, with z along the axis of Vzz. These counts move charge from anions to cations, so they compare only between sites with like neighbours, and to about 0.03 electron. A positive imbalance makes Vzz more positive, but uneven p orbitals, which aren't counted, often outweigh it.", "The isomer shift is against Ir metal, from the density at the nucleus by a straight line that is fitted to the measured shifts of 7 sites. So few sites make the known error itself unsure, and five of them are complex ions, which we calculated in salts of our own choice.", "The remaining notes are on the crystal's structure and ground state.", "Learned potentials relaxed some other structures of this formula and put them higher, and DFT didn't calculate them, so one may still be lower."]}, "run_times": {"this_property": ["r²SCAN single point with electric field gradients (36 atoms, 64 k-points): 3.0 min on 4 vCPUs (Intel Xeon).", "r²SCAN single point (36 atoms, 64 k-points): 48 s on 16 vCPUs (AMD EPYC).", "Together these used 25 vCPU-minutes."]}}